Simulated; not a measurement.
{"formula": "Y2MgPdO6", "space_group": "P2_1/c", "property": "band gap under pressure", "method": {"name": "r²SCAN, from cells of slightly less and more volume with the shape and atoms relaxed, at 0 K", "program": "dft", "known_error": "In our tests of r²SCAN on nine mostly stiff crystals without moments, the gap's dE/d ln V was on average 1.0 eV from the measured one and its dE/dP 7 meV per GPa, though a soft crystal's error per GPa can be many times that."}, "notes": ["The remaining notes are on the crystal's structure and ground state.", "In our tests on compounds of Rh, Ir, Pd, Pt or Au with oxygen or a halogen, the gap in r²SCAN was typically 30 to 50% narrower than HSE06's, which may itself be too wide."], "values": {"gap_slope_with_pressure_meV_per_GPa": 14.3, "gap_slope_with_log_volume_eV": -2.5, "least_direct_gap_slope_with_log_volume_eV": -2.5, "hydrostatic_bulk_modulus_GPa": 175}, "structure": {"cell": {"a": 5.297, "b": 5.638, "c": 9.262, "beta": 124.62}, "sites": [["Y", "4e", 0.2697, 0.0723, 0.7491], ["Mg", "2a", 0, 0, 0], ["Pd", "2d", 0.5, 0, 0.5], ["O", "4e", 0.1364, 0.044, 0.2532], ["O", "4e", 0.2502, 0.6927, 0.0576], ["O", "4e", 0.3743, 0.1991, 0.06]], "relaxed_in": "r²SCAN", "starting_structure": "a calculated one from the Alexandria database"}, "ground_state": {"method": "r²SCAN", "program": "dft", "energy_above_hull_meV_per_atom": 10, "band_gap_eV": 2.14, "magnetic_order": "none"}, "notes_on_the_results": {"notes": ["With 2% less and more volume (steps of 0.02 in ln V), and the shape and atoms relaxed, the pressure changes by +3.67 and −3.34 GPa, which is a bulk modulus of 175 GPa. Each 1% of volume changes a by 0.36%, b by 0.25% and c by 0.39%, and the angles too.", "The r²SCAN gap changes by +50 meV when squeezed and by −50 meV when stretched, so dE/d ln V is −2.50 eV and dE/dP is 14.3 meV per GPa.", "The gap stays direct, so the least direct gap has nearly the same slope."]}, "run_times": {"this_property": ["r²SCAN relaxation in a fixed cell, 9 runs (20 atoms, 180 k-points): from 11 s (3 steps) to 20 s (4 steps) on 16 vCPUs (AMD EPYC), summing to 2.4 min.", "r²SCAN single point with band energies, 3 runs (20 atoms): from 8 s to 10 s (both of those: 48 k-points, bands at 70 k-points) on 16 vCPUs (AMD EPYC), summing to 27 s.", "Together these used 45 vCPU-minutes."]}}